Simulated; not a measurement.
{"formula": "Cu2ZnGeTe3S", "space_group": "Cm", "property": "point defect", "of": {"defect": "Sb on Ge's site"}, "method": {"name": "r²SCAN+rVV10 supercell at one k-point, searched from several starting structures in PBEsol, corrected for its size, and set against HSE06's band edges", "program": "VASP 6.6.1, with our DFT code for the band edges and the permittivity, and pydefect 0.10.1 for the correction", "known_error": "Twenty donors' levels were 0.15 eV from measured ones on average, but the seven deeper than 0.1 eV were 0.4 off and the worst 1.4; formation energies were 0.5 eV off for Schottky and Frenkel pairs, nearly all in halides, and a like calculation of neutral oxygen vacancies was 0.8 eV off; those tests had no host whose gap r²SCAN closes."}, "notes": ["Charges from +1 to −1 were calculated, in a supercell of 48 atoms whose images lie 10.9 Å apart. There, at one mean-value k-point, away from Γ, VASP relaxed eleven defect structures with PBEsol, and then, with r²SCAN+rVV10, the best at each charge that the defect held. A relaxation stops, often at its first step in the second functional, once it is predicted to gain under 4 meV more in the first or 8 meV in the second, and that gain is counted. One that runs out of steps may have up to 50 meV left. The size correction (after Kumagai and Oba) uses a static permittivity of 10.8 to 11.8 by axis, from our DFT code's perturbation theory with r²SCAN. That functional gives this crystal next to no gap, so the permittivity is a rough one, from a coarse k-mesh that avoids the points of high symmetry, and with the response to a field in HSE06.", "Only the nearest neighbours are listed, so longer bonds may be left out.", "The remaining notes are on the crystal's structure and ground state.", "r²SCAN+rVV10 puts Cu's and Ag's filled d levels too high, so such a compound's gap is typically 0.6 to 1.1 eV too narrow, and can close."], "caution": "Some of these results are doubtful; see the notes after them.", "values": {"host_band_gap_eV": 0.49, "stable_charges": [1, 0], "further_charges_may_be_stable": true, "transition_levels": [{"charges": "+1/0", "above_valence_band_eV": null, "below_conduction_band_eV": null}], "formation_energy_with_fermi_level_at_valence_band_top_eV": {"+1": 0.78, "0": 1.05, "-1": 1.6}, "formation_energy_with_fermi_level_in_mid_gap_eV": 1.03, "growth_for_these_energies": {"favours_the_defect": "most", "chemical_potentials_from_elements_at_0_K_eV": {"Sb": -0.12, "Ge": 0.0}, "in_equilibrium_with": ["the phases into which the crystal would decompose, in its place", "elemental Ge", "solid GeTe from Alexandria", "solid GeSbTe₃ (structure by analogy)"]}, "unpaired_electrons": {"+1": 0, "0": 1}, "capture_of_a_carrier": {"charge_before": 0, "captures": "hole", "zero_phonon_line_eV": 0.27, "relaxation_energy_eV": 0.09, "mean_phonon_energy_meV": 15, "huang_rhys_factor": 6.0, "classical_barrier_to_nonradiative_capture_eV": 0.09, "emission_peak_if_radiative_eV": 0.18, "emission_width_at_300_K_eV": 0.16}}, "structure": {"cell": {"a": 8.185, "b": 8.263, "c": 7.051, "beta": 124.96}, "sites": [["Cu", "4b", 0, 0.2235, 0], ["Zn", "2a", 0.4655, 0, 0.4591], ["Ge", "2a", 0.0059, 0, 0.4673], ["Te", "2a", 0.613, 0, 0.2034], ["Te", "4b", 0.1221, 0.2503, 0.7407], ["S", "2a", 0.112, 0, 0.2246]], "relaxed_in": "r²SCAN+rVV10", "starting_structure": "a calculated one from the Open Quantum Materials Database"}, "ground_state": {"method": "r²SCAN+rVV10", "program": "our DFT code", "energy_above_hull_meV_per_atom": 61, "magnetic_order": "none"}, "notes_on_the_results": {"notes": ["Aligned by the mean electrostatic potential, HSE06's valence-band top lies 0.41 eV below r²SCAN+rVV10's, and its conduction-band bottom 0.11 eV above r²SCAN+rVV10's, whose bands overlap by 0.03 eV with the supercell's settings. Since its bands meet or nearly do, r²SCAN+rVV10's edges needn't be the same states as HSE06's, so whatever rests on them is rough. Spin–orbit coupling is left out, and may narrow that gap by up to a few tenths of an eV. Unless it is said below, a deep level stays put while those edges move, so its depth changes by that edge's shift.", "It isn't clear whether one of its orbitals shifts with a band edge from r²SCAN to HSE06, which leaves its donor level and its acceptor level unsettled.", "At a charge of +1, it has 1 S at 2.53 Å and 3 Te at 2.79 to 2.82 Å, where Ge had 1 S at 2.32 Å and 3 Te at 2.61 to 2.64 Å. At a charge of 0, with one unpaired electron and 52% of the atoms' spin on one S, two Te and one Sb, it has 1 S at 2.62 Å and 3 Te at 2.82 to 2.87 Å, where Ge had 1 S at 2.32 Å and 3 Te at 2.61 to 2.64 Å.", "These energies put the crystal 61 meV per atom above its competing phases of other formulas, so it is taken as level with them, which narrows the chemical potentials' range or fixes them.", "At a charge of 0 the defect can capture a hole from the valence-band top, which frees 0.27 eV. The atoms then move, by 3.2 amu^½ Å in mass-weighted distance, and give 0.09 eV to phonons, so the emission peaks at 0.18 eV. By the forces that set off that motion, the phonons' mean energy is 15 meV, and so the Huang–Rhys factor is 6.0. That makes the band 0.09 eV wide at half its height in the cold, and 0.16 eV at 300 K. The two states' parabolas cross 0.09 eV up, which is the classical barrier to capture without light. Any error in HSE06's gap passes into these energies. Stiff modes rule the phonons' mean energy, so the Huang–Rhys factor is a lower bound. In our tests in GaN, this method's emission peaks were 0.15 to 0.9 eV too low.", "Not every starting structure settled in the search for a distortion that traps an electron at a charge of +1, so a lower state at a charge of 0 may have been missed.", "These numbers aren't settled, and are only for information. Counted from the valence-band top, the runs put the level (+1/0) at 0.27 eV.", "No growth is in equilibrium with so unstable a crystal. Its own atoms' chemical potentials are on average 0.06 eV higher than those that are used, and one element's may be many times that, which would shift the formation energies, but not the levels."]}, "run_times": {"this_property": ["Our DFT code, r²SCAN single point, 2 runs (8 atoms): 25 s (60 k-points) and 35 s (200 k-points) on 4 vCPUs (Intel Xeon).", "Our DFT code, r²SCAN single point with band energies, 4 runs (8 atoms): from 14 s (100 k-points, bands at 4 k-points) to 1.8 min (128 k-points, bands at 1,053 k-points) on 4 vCPUs (Intel Xeon), summing to 3.5 min.", "Our DFT code, HSE06 single point with band energies, 2 runs (8 atoms, 75 k-points): 76 s (bands at 5 k-points) and 1.9 min (bands at 3 k-points) on 16 vCPUs (AMD EPYC).", "Our DFT code, HSE06 single point (8 atoms, 75 k-points): 72 s on 16 vCPUs (AMD EPYC).", "Our DFT code, r²SCAN DFPT permittivity and Born charges with their ground state, stopped by an error (8 atoms, 45 k-points): 2.6 min on 16 vCPUs (AMD EPYC).", "Our DFT code, HSE06 DFPT permittivity and Born charges with their ground state (8 atoms, 45 k-points): 14 min on 16 vCPUs (AMD EPYC).", "Our DFT code, r²SCAN DFPT Γ-point phonons with their ground state (8 atoms, 45 k-points): 30 min on 4 vCPUs (AMD EPYC 9R45).", "pydefect, finite-size charge corrections, 12 runs: 2 s each on 4 vCPUs (AMD EPYC), summing to 24 s.", "Its runs, timed or not, include those on the perfect crystal, and any on an element, but not those behind its hull of competing phases."]}}